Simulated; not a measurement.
{"formula": "Y3Rh2PtZn3", "space_group": "P-62m", "property": "relaxed structure and formation energy", "method": {"name": "r²SCAN", "program": "dft", "known_error": "On alloys and other crystals with few anions or none in our tests, it missed measured formation enthalpies by 0.05 eV per atom and volumes by 1.5% on average. Its competing phases and elements may have used any of our builds. Put on one zero, their energies agreed within 0.13 meV per atom in nine of ten, but about one magnetic run in fifty ended in another state."}, "notes": ["A learned potential took the relaxation's first steps, and DFT finished it. No distortion of lower symmetry was looked for, except any that an order of spins or orbitals brings, so the crystal may be unstable against one.", "The values with spin–orbit coupling rest on a further run, with no atom moved. All the others leave it out.", "The hull is built from a list of measured and predicted phases of these elements, in the same method. Most of those were relaxed by a learned potential and then loosely by DFT, which in a few left the potential's cell as it was.", "In our tests the cohesive energies of 22 transition metals missed by 0.4 eV per atom on average, and a compound carries its elements' errors in proportion.", "The states at the Fermi level are averaged over about 0.1 eV.", "The formation energy is relative to hcp Y (ferromagnetic in r²SCAN, unlike the real metal; the moments lower that metal by about 40 meV per Y atom), fcc Rh, fcc Pt and hcp Zn.", "Our list of phases has no other structure of this formula, so none was compared."], "structure": {"cell": {"a": 7.125, "c": 3.887}, "sites": [["Y", "3f", 0.4093, 0, 0], ["Rh", "2d", "1/3", "2/3", 0.5], ["Pt", "1a", 0, 0, 0], ["Zn", "3g", 0.7497, 0, 0.5]], "relaxed_in": "r²SCAN", "before_relaxation": {"source": "a calculated one from the Open Quantum Materials Database", "space_group": "P-62m", "cell": {"a": 7.187, "c": 3.905}, "sites": [["Y", "3f", 0.408, 0, 0], ["Rh", "2d", "1/3", "2/3", 0.5], ["Pt", "1a", 0, 0, 0], ["Zn", "3g", 0.7477, 0, 0.5]]}}, "values": {"formation_energy_eV_per_atom": -0.824, "energy_above_hull_meV_per_atom": 25, "cohesive_energy_eV_per_atom": 4.53, "band_gap_eV": 0.0, "states_at_fermi_level_per_eV_per_atom": 0.61, "unenhanced_sommerfeld_coefficient_mJ_per_K2_per_mol_of_atoms": 1.43, "density_g_per_cm3": 8.39, "volume_Å3_per_atom": 18.99, "magnetic_order": "none", "formation_energy_with_spin_orbit_eV_per_atom": -0.816, "band_gap_with_spin_orbit_eV": 0.0, "states_at_fermi_level_with_spin_orbit_per_eV_per_atom": 0.6, "dimensions_of_bonding": 3, "is_polar": false, "nearest_neighbours_Å": {"Pt–Zn": 2.64, "Rh–Zn": 2.72, "Y–Rh": 2.9}, "neighbours": {"Y": "4 Rh at 2.90 Å, 1 Pt at 2.92 Å and 6 Zn (2 at 3.11 and 4 at 3.20 Å)", "Rh": "3 Zn at 2.72 Å and 6 Y at 2.90 Å", "Pt": "6 Zn at 2.64 Å and 3 Y at 2.92 Å", "Zn": "2 Pt at 2.64 Å, 2 Rh at 2.72 Å, 2 Zn at 3.09 Å and 6 Y (2 at 3.11 and 4 at 3.20 Å)"}, "shortest_distances_of_other_pairs_Å": {"Y–Y": 3.73, "Rh–Rh": 3.89, "Pt–Pt": 3.89}, "lowest_mixture_of_other_formulas": [{"formula": "YRhZn", "space_group": "Pnma", "share_of_atoms": 0.667, "formation_energy_eV_per_atom": -0.753, "structure_is_from": "the Materials Project"}, {"formula": "YPtZn", "space_group": "Pnma", "share_of_atoms": 0.333, "formation_energy_eV_per_atom": -1.04, "structure_is_by_analogy": true}], "energy_above_that_mixture_meV_per_atom": 25}, "notes_on_the_results": {"notes": ["No lower state came from starting with parallel or opposed spins."]}, "run_times": {"relaxation_and_ground_state": ["The learned potential PET-MAD, first guess at the structure, which DFT may not use (9 atoms): 10 s on 4 vCPUs (AMD EPYC).", "r²SCAN single point, 11 runs: from 10 s (9 atoms, 225 k-points, light settings) to 41 s (18 atoms, 5×5×5 k-mesh, spin-polarised, light settings) on 4 vCPUs (AMD EPYC), summing to 3.7 min.", "r²SCAN single point (18 atoms, 162 k-points, spin-polarised, light settings): 23 s on 16 vCPUs (AMD EPYC).", "r²SCAN relaxation (9 atoms, 270 k-points, 6 steps): 41 s on 4 vCPUs (AMD EPYC).", "r²SCAN relaxation (9 atoms, 637 k-points, 5 steps): 13 s on 16 vCPUs (AMD EPYC).", "r²SCAN single point with band energies (9 atoms, 360 k-points, bands at 128 k-points): 12 s on 16 vCPUs (AMD EPYC).", "r²SCAN single point with density of states (9 atoms, 128 k-points, 1,024-point k-mesh for the density of states): 21 s on 4 vCPUs (AMD EPYC).", "r²SCAN+SOC single point with density of states (9 atoms, 128 k-points, 1,024-point k-mesh for the density of states): 21 s on 16 vCPUs (AMD EPYC).", "Together these used 38 vCPU-minutes."]}}